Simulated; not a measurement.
{"formula": "FeVO3", "space_group": "P2_1/c", "property": "orbital make-up of the electronic states", "method": {"name": "r²SCAN+U (U = 2.5 eV on Fe and 1 eV on V), with Löwdin's projections of the states", "program": "our DFT code", "known_error": "In our tests on eleven compounds of Cr to Ni, VASP's U, which acts on other orbitals than our DFT code's, gave the d states 1 to 9 points more of the valence edge, in one made the lowest empty state another band's, and moved the d states' centre up by up to 0.4 eV and the anion's p down by up to 0.6 in the five where those were compared, while another choice of orbitals often changes a share by 10 to 60% of itself."}, "notes": ["Our DFT code projects the states on free atoms' orbitals, made orthogonal by Löwdin's method, and our own script averages over energy, so counts and shares are approximate.", "A shell's centre is the mean energy of the middle 80% of its filled states, over all its element's atoms, and its marks are the means around their 10% and 90% points. Its count includes its share of the bonds, so a formally empty shell has one too.", "What a shell has below the lowest energy that is counted, as in the 2s bands of N, O and F, is left out, so its count can be short.", "Energies are from the valence-band top, and states are counted down to −12 eV. A shell may have gaps between its marks, so its centre is a mean and needn't be a level. Weight in a distant band can pull a mark far out, and the centre too.", "The U lowers the filled states of the shell that it acts on and raises the empty ones, so these figures depend on its size.", "The shares of the highest filled and the lowest empty state are means over any states that are degenerate with them. Those within 0.3 eV can differ, since a flatter band nearby can outweigh that state.", "The rest of the states lies in shells that aren't named, such as most elements' outer s, or in no orbital, as between the atoms. Most metals' empty p shells aren't projected on, so their neighbours' counts and shares take in part of that weight.", "The remaining notes are on the crystal's structure and ground state.", "In our tests on oxides, the gap in r²SCAN with a U missed measured ones by 0.5 eV on average, and was about as often too wide as too narrow.", "r²SCAN+U can choose the wrong magnetic order, or give one to a crystal that really has none."], "caution": "The crystal's structure or ground state is in some doubt; see the notes after the results.", "structure": {"cell": {"a": 6.057, "b": 5.113, "c": 6.966, "beta": 98.2}, "sites": [["Fe", "4e", 0.201, 0.2258, 0.2371], ["V", "4e", 0.3817, 0.7509, 0.4094], ["O", "4e", 0.1164, 0.6412, 0.8346], ["O", "4e", 0.2973, 0.0953, 0.9929], ["O", "4e", 0.438, 0.5682, 0.1626]], "relaxed_in": "r²SCAN+U (U = 2.5 eV on Fe and 1 eV on V)", "starting_structure": "a calculated one from the Open Quantum Materials Database"}, "values": {"filled_shells": {"Fe 3d": {"electrons_per_atom": 6.1, "centre_eV": -3.49, "lower_mark_eV": -6.3, "upper_mark_eV": -0.4}, "V 3d": {"electrons_per_atom": 3.0, "centre_eV": -3.66, "lower_mark_eV": -6.5, "upper_mark_eV": -0.6}, "O 2p": {"electrons_per_atom": 5.0, "centre_eV": -4.35, "lower_mark_eV": -6.4, "upper_mark_eV": -2.0}}, "shares_within_0.3_eV_of_the_valence_band_top_percent": {"Fe 3d": 83, "O 2p": 10, "V 3d": 6, "the rest": 1}, "shares_within_0.3_eV_of_the_conduction_band_bottom_percent": {"V 3d": 73, "O 2p": 20, "Fe 3d": 4, "the rest": 4}, "shares_of_the_highest_filled_state_percent": {"Fe 3d": 87, "O 2p": 9, "V 3d": 3, "the rest": 1}, "shares_of_the_lowest_empty_state_percent": {"V 3d": 74, "O 2p": 18, "Fe 3d": 3, "the rest": 5}}, "ground_state": {"method": "r²SCAN+U", "program": "our DFT code", "energy_above_hull_meV_per_atom": 34, "magnetic_order": "antiferromagnetic"}, "notes_on_the_results": {"notes": ["The remaining notes are on the crystal's structure and ground state.", "The crystal lies 34 meV per atom above another structure of this formula, one built by analogy with a form of FeCrO₃, in space group R-3.", "The electrons with a U may settle in several states, and this is the lowest that a search found in this cell."]}, "run_times": {"this_property": ["Our DFT code, r²SCAN+U single point with density of states (40 atoms, 60 k-points, 440-point k-mesh for the density of states, spin-polarised): 7.5 min on 16 vCPUs (AMD EPYC)."]}}